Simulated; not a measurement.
{"material": "amorphous SiO₂/largely crystalline HfO₂ with an oxide layer of 75% Zr and 25% Ge", "family": "dipole layers between amorphous silica and largely crystalline hafnia", "design": {"dopant": "Zr", "codopant": "Ge", "share": 25}, "added_cations_1e14_per_cm2": {"Ge": 1.81, "Zr": 5.44}, "method": "Learned potentials made this structure. NEP89 quenched the two films, and PET-MAD relaxed them, and then, with every mass set to 25 u, melted the middle of the stack at 5000 K, held it at 3200 K for 4.5 ps, cooled it to 1400 K in 9 ps and then to 100 K, and relaxed it. r²SCAN at 500 eV (PAW, Γ point, dipole correction) then relaxed it for up to 12 steps, towards 0.12 eV/Å. Atoms tagged 0 stayed where the potentials put them, and those tagged 2 moved as one body. The undoped stacks' and crystalline oxides' values were calculated beforehand in the DFT code, with the same PAW files. A threshold shift is the vacuum step of a blank, which is the same stack with a layer of HfO₂, less this stack's.", "check_against_measurements": "This method missed its check: for six elements, differences between mean shifts were 0.32 V off, where 0.25 was allowed and predicting no change gives 0.44. That supports a large change's direction, and not its size. The other quantities are unchecked. No measured shift was compared for Ge. No measured shift was compared for Zr.", "limits": "There is no silicon channel, gate metal or fixed charge, and the layer was put at the interface by hand. The potentials have no explicit long-range electrostatics. PET-MAD's energies favour large dipoles more than r²SCAN's do, so it probably exaggerates differences between layers. The slab's free faces can set its gap. The melt's height is fixed by an assumed volume for each oxide, which the added thickness mostly repeats.", "note": "This is one small glass. Its step scatters from glass to glass by 0.6 to 1.2 V, depending on the layer, so only the mean of many is a prediction. A state's shares are as the DFT code divides it among the atoms, and another division would give other shares.", "zero_of_the_shifts": "The blank only adds HfO₂ to HfO₂, which should shift nothing, yet its vacuum step lies 0.26 ± 0.05 V from that of the stack with no layer, for an unknown cause. So the zero of these shifts is unsure by about that much, and those from the blank were mostly more negative than the measured ones. This layer's mean shift is negative from the blank and positive from the stack with no layer, so the calculation doesn't show which way it moves a threshold.", "threshold_shift_of_all_cells_V": {"mean": -0.097, "standard_error": 0.07, "cells": 127, "mean_from_the_stack_with_no_layer": 0.168}, "r2SCAN": {"vacuum_step_hafnia_less_silica_eV": -0.93, "slab_gap_eV": 4.222, "highest_filled_state_shares": {"O": 0.94, "Si": 0.0, "Hf": 0.05, "Ge": 0.0, "Zr": 0.0}, "lowest_empty_state_shares": {"O": 0.47, "Si": 0.02, "Hf": 0.14, "Ge": 0.04, "Zr": 0.33}, "threshold_shift_V": -0.678, "largest_force_left_eV_per_angstrom": 0.086, "dopants": {"Ge": {"effective_coordination_number": 3.95, "oxygen_bond_angstrom": 1.747, "share_of_its_oxygens_on_Si": 0.38, "share_of_its_oxygens_on_Hf": 0.5}, "Zr": {"effective_coordination_number": 4.84, "oxygen_bond_angstrom": 2.043, "share_of_its_oxygens_on_Si": 0.16, "share_of_its_oxygens_on_Hf": 0.68}}, "Si_O_Si_bridges": 43, "oxygens_on_one_Si": 10, "O_O_bonds": 0}, "structure_from_the_learned_potentials": {"cell_angstrom": [10.5, 10.5, 29.0], "elements": "O O O Si O Si O Si O O O Si Si O Si O Si O O Si O O O Si Si O O O Si Si O Si O Si O Si O Si O Si O O Si O Si O O O O Si O O O O O O O O O O Si O Si O Si O O O O O Si O Hf Hf O Hf O O O O O O Hf O Hf Hf O Hf O Hf O O O O O Hf Hf Hf O O Hf O Hf O O O O Hf Hf O O O Hf O O O Hf O O Hf O O O Hf O O O O O O Hf O Hf O O O Hf O O Hf O O Hf O O O O O Ge Zr Zr Zr O Zr O Ge Zr O Zr O O O O O O O O O", "tags": "111010011010001111101001000000111001010101100100101101010011110010001110222112122122121111221112111212121121212122121122212221212111212212121221111111111111111111111111", "positions_angstrom": [[2.274, 5.574, 9.688], [5.898, 3.469, 11.6], [6.279, 9.588, 12.056], [3.048, 6.274, 8.433], [5.264, 5.409, 9.767], [3.704, 4.766, 5.968], [3.866, 1.414, 7.478], [5.826, 2.658, 13.031], [0.979, 6.921, 13.779], [5.513, 8.206, 5.353], [8.339, 6.381, 12.354], [8.765, 9.824, 6.286], [5.03, 0.634, 8.295], [2.208, 0.648, 5.529], [5.085, 10.137, 13.0], [4.864, 3.619, 13.974], [5.557, 6.883, 9.002], [5.03, 10.42, 9.796], [8.62, 1.716, 9.764], [8.962, 6.721, 6.477], [7.025, 5.279, 14.389], [8.94, 5.704, 7.757], [10.147, 10.12, 5.441], [4.69, 4.214, 10.767], [7.987, 1.631, 8.272], [7.657, 6.452, 5.506], [0.04, 3.918, 8.914], [5.44, 9.821, 7.404], [5.764, 9.775, 5.796], [8.961, 4.293, 8.553], [5.172, 9.707, 14.535], [6.236, 9.454, 10.44], [1.747, 1.418, 9.122], [3.611, 1.467, 5.878], [2.461, 5.691, 5.365], [8.197, 6.394, 14.002], [8.666, 0.412, 7.476], [8.925, 0.277, 10.451], [1.766, 6.825, 7.612], [1.204, 10.365, 9.071], [6.324, 6.992, 7.55], [8.238, 4.712, 9.995], [0.955, 4.686, 10.054], [6.371, 1.542, 8.345], [6.106, 6.777, 5.945], [3.769, 9.461, 12.312], [8.414, 3.063, 7.623], [5.112, 5.533, 5.542], [2.223, 9.526, 10.047], [1.471, 6.856, 6.003], [6.157, 7.874, 10.097], [10.289, 10.207, 9.823], [4.819, 0.511, 5.201], [3.688, 4.855, 11.918], [8.879, 8.308, 6.882], [9.058, 3.913, 12.383], [3.632, 4.993, 7.588], [3.628, 3.132, 5.555], [3.86, 3.0, 10.008], [8.936, 0.388, 12.038], [2.465, 10.041, 11.575], [7.7, 9.858, 9.919], [1.202, 9.896, 5.948], [1.726, 8.403, 5.468], [8.974, 5.191, 11.389], [1.096, 9.805, 7.552], [4.09, 7.516, 8.631], [7.354, 10.024, 5.469], [7.243, 2.407, 13.788], [1.478, 3.414, 10.916], [2.432, 2.243, 10.358], [10.402, 6.494, 5.735], [4.048, 9.385, 23.365], [9.305, 9.38, 23.377], [5.195, 0.632, 23.799], [3.247, 9.511, 19.583], [1.594, 4.177, 20.079], [0.269, 2.38, 21.98], [10.046, 2.218, 14.517], [5.52, 5.884, 21.98], [5.191, 4.135, 23.794], [3.169, 5.509, 14.688], [4.044, 5.881, 23.364], [8.051, 2.38, 21.794], [8.28, 2.247, 19.679], [1.386, 0.632, 22.262], [8.01, 0.023, 15.438], [0.382, 7.666, 18.493], [10.121, 9.344, 14.527], [8.279, 5.9, 19.706], [0.272, 9.382, 21.982], [8.046, 5.884, 21.793], [1.663, 0.694, 20.11], [1.834, 6.048, 17.905], [4.151, 0.799, 19.565], [1.381, 7.631, 22.258], [3.842, 9.775, 15.989], [3.0, 2.336, 19.696], [6.843, 7.71, 20.099], [2.755, 0.637, 23.738], [0.423, 0.594, 18.396], [10.448, 7.626, 23.792], [2.897, 5.894, 19.652], [5.19, 7.632, 23.795], [2.392, 8.73, 15.183], [7.075, 2.518, 18.1], [8.009, 0.632, 23.755], [5.752, 7.694, 18.193], [4.045, 2.381, 23.367], [9.804, 2.357, 18.195], [2.794, 5.878, 21.775], [7.905, 7.732, 14.781], [1.382, 4.13, 22.26], [2.8, 9.393, 21.777], [9.714, 9.402, 18.021], [5.526, 9.385, 21.985], [8.766, 8.882, 16.194], [0.515, 0.681, 16.364], [2.751, 4.133, 23.733], [9.303, 2.378, 23.377], [0.266, 5.879, 21.977], [4.165, 7.459, 19.51], [8.006, 7.632, 23.75], [6.636, 4.132, 22.276], [10.448, 4.129, 23.794], [1.872, 2.391, 17.996], [2.798, 2.38, 21.776], [6.994, 0.557, 20.162], [2.752, 7.634, 23.727], [9.474, 0.542, 19.868], [8.187, 9.43, 19.662], [6.864, 4.166, 20.216], [9.3, 5.878, 23.376], [7.349, 8.813, 17.741], [8.005, 4.131, 23.75], [8.055, 9.39, 21.794], [5.149, 5.511, 15.318], [10.452, 0.629, 23.797], [9.755, 5.871, 18.237], [6.64, 0.633, 22.279], [1.629, 7.495, 20.141], [5.525, 2.382, 21.986], [6.635, 7.633, 22.277], [4.084, 4.115, 19.401], [0.674, 4.14, 16.276], [5.078, 1.251, 12.846], [5.086, 7.142, 16.366], [4.5, 9.349, 17.85], [3.211, 4.183, 13.479], [8.768, 3.67, 14.257], [1.558, 2.206, 15.816], [5.905, 4.004, 18.407], [9.475, 5.561, 14.691], [0.283, 4.102, 18.449], [2.585, 1.158, 11.544], [1.14, 8.623, 13.977], [9.163, 0.511, 13.979], [3.242, 1.094, 15.827], [1.003, 6.031, 15.598], [9.32, 4.104, 19.918], [10.477, 5.628, 10.945], [6.817, 5.848, 18.196], [1.779, 9.367, 18.26], [0.012, 7.548, 16.405], [9.393, 7.691, 19.902], [4.972, 4.222, 16.653], [1.23, 9.611, 12.535], [2.0, 3.086, 13.918]]}, "structure_after_r2SCAN": {"cell_angstrom": [10.5, 10.5, 29.0], "elements": "O O O Si O Si O Si O O O Si Si O Si O Si O O Si O O O Si Si O O O Si Si O Si O Si O Si O Si O Si O O Si O Si O O O O Si O O O O O O O O O O Si O Si O Si O O O O O Si O Hf Hf O Hf O O O O O O Hf O Hf Hf O Hf O Hf O O O O O Hf Hf Hf O O Hf O Hf O O O O Hf Hf O O O Hf O O O Hf O O Hf O O O Hf O O O O O O Hf O Hf O O O Hf O O Hf O O Hf O O O O O Ge Zr Zr Zr O Zr O Ge Zr O Zr O O O O O O O O O", "tags": "111010011010001111101001000000111001010101100100101101010011110010001110222112122122121111221112111212121121212122121122212221212111212212121221111111111111111111111111", "positions_angstrom": [[2.273, 5.582, 9.683], [5.947, 3.421, 11.517], [6.333, 9.554, 12.028], [3.048, 6.274, 8.433], [5.3, 5.385, 9.708], [3.704, 4.766, 5.968], [3.866, 1.414, 7.478], [5.89, 2.636, 12.966], [1.054, 6.714, 13.555], [5.513, 8.206, 5.353], [8.279, 6.339, 12.277], [8.765, 9.824, 6.286], [5.03, 0.634, 8.295], [2.208, 0.648, 5.529], [5.149, 10.118, 12.964], [4.907, 3.595, 13.884], [5.56, 6.877, 8.992], [5.054, 10.412, 9.789], [8.62, 1.707, 9.764], [8.962, 6.721, 6.477], [7.025, 5.154, 14.312], [8.94, 5.704, 7.757], [10.147, 10.12, 5.441], [4.747, 4.179, 10.695], [7.987, 1.631, 8.272], [7.657, 6.452, 5.506], [0.04, 3.918, 8.914], [5.44, 9.821, 7.404], [5.764, 9.775, 5.796], [8.961, 4.293, 8.553], [5.218, 9.638, 14.48], [6.268, 9.442, 10.417], [1.75, 1.422, 9.105], [3.611, 1.467, 5.878], [2.461, 5.691, 5.365], [8.145, 6.295, 13.918], [8.666, 0.412, 7.476], [8.943, 0.271, 10.453], [1.766, 6.825, 7.612], [1.213, 10.367, 9.067], [6.324, 6.992, 7.55], [8.213, 4.701, 9.964], [0.956, 4.695, 10.044], [6.371, 1.542, 8.345], [6.106, 6.777, 5.945], [3.82, 9.466, 12.266], [8.414, 3.063, 7.623], [5.112, 5.533, 5.542], [2.247, 9.53, 10.03], [1.471, 6.856, 6.003], [6.169, 7.863, 10.079], [10.307, 10.207, 9.816], [4.819, 0.511, 5.201], [3.756, 4.845, 11.828], [8.879, 8.308, 6.882], [9.114, 3.88, 12.297], [3.632, 4.993, 7.588], [3.628, 3.132, 5.555], [3.88, 2.979, 9.952], [8.991, 0.372, 12.036], [2.515, 10.054, 11.551], [7.731, 9.844, 9.896], [1.202, 9.896, 5.948], [1.726, 8.403, 5.468], [8.967, 5.172, 11.343], [1.096, 9.805, 7.552], [4.09, 7.516, 8.631], [7.354, 10.024, 5.469], [7.287, 2.414, 13.731], [1.502, 3.427, 10.898], [2.445, 2.252, 10.328], [10.402, 6.494, 5.735], [4.019, 9.22, 23.138], [9.276, 9.215, 23.15], [5.166, 0.467, 23.572], [3.204, 9.347, 19.382], [1.554, 4.007, 19.851], [0.24, 2.215, 21.753], [10.226, 2.191, 14.292], [5.491, 5.718, 21.753], [5.162, 3.969, 23.567], [3.192, 5.466, 14.56], [4.015, 5.716, 23.137], [8.022, 2.215, 21.567], [8.24, 2.086, 19.431], [1.357, 0.467, 22.035], [8.189, -0.053, 15.27], [0.366, 7.497, 18.29], [10.091, 8.973, 14.3], [8.251, 5.734, 19.478], [0.242, 9.216, 21.755], [8.017, 5.718, 21.566], [1.608, 0.528, 19.861], [1.81, 5.874, 17.698], [4.109, 0.646, 19.416], [1.352, 7.465, 22.031], [3.847, 9.534, 15.88], [2.95, 2.164, 19.482], [6.826, 7.547, 19.883], [2.726, 0.471, 23.51], [0.392, 0.438, 18.124], [10.419, 7.461, 23.565], [2.88, 5.714, 19.437], [5.161, 7.467, 23.568], [2.406, 8.476, 15.05], [7.026, 2.381, 17.866], [7.98, 0.467, 23.528], [5.744, 7.568, 18.019], [4.016, 2.216, 23.14], [9.756, 2.194, 17.923], [2.765, 5.713, 21.548], [7.756, 7.605, 14.709], [1.353, 3.965, 22.033], [2.771, 9.227, 21.55], [9.725, 9.235, 17.824], [5.497, 9.22, 21.758], [8.758, 8.734, 16.011], [0.444, 0.497, 16.013], [2.722, 3.968, 23.506], [9.274, 2.212, 23.15], [0.237, 5.714, 21.75], [4.145, 7.257, 19.291], [7.976, 7.467, 23.523], [6.607, 3.967, 22.049], [10.419, 3.964, 23.567], [1.823, 2.208, 17.752], [2.769, 2.214, 21.549], [6.983, 0.397, 19.929], [2.723, 7.469, 23.5], [9.463, 0.401, 19.609], [8.185, 9.277, 19.447], [6.835, 4.016, 19.985], [9.271, 5.713, 23.149], [7.34, 8.689, 17.553], [7.976, 3.966, 23.523], [8.026, 9.224, 21.567], [5.158, 5.477, 15.194], [10.423, 0.464, 23.57], [9.718, 5.709, 18.022], [6.611, 0.468, 22.052], [1.626, 7.354, 19.916], [5.496, 2.217, 21.759], [6.606, 7.468, 22.05], [4.042, 3.933, 19.213], [0.638, 4.004, 16.064], [5.135, 1.228, 12.799], [5.012, 7.155, 16.172], [4.531, 9.242, 17.757], [3.273, 4.151, 13.362], [8.853, 3.575, 14.171], [1.588, 2.059, 15.591], [5.853, 3.856, 18.202], [9.463, 5.513, 14.564], [0.248, 3.936, 18.22], [2.611, 1.169, 11.514], [1.186, 8.409, 13.812], [9.508, 0.36, 13.94], [3.19, 0.838, 15.68], [1.033, 5.894, 15.425], [9.294, 3.93, 19.686], [10.46, 5.645, 10.897], [6.784, 5.699, 17.958], [1.793, 9.219, 17.996], [0.016, 7.389, 16.227], [9.378, 7.524, 19.692], [4.837, 4.218, 16.53], [1.289, 9.634, 12.547], [2.128, 2.994, 13.795]]}, "run_times": ["melt and quench of 2 cells with the learned potential PET-MAD, 64 runs (168 atoms): 2,061 to 4,903 s each on 4 vCPUs (AMD EPYC, Intel Xeon).", "r²SCAN relaxation, 128 runs (168 atoms): 101 to 600 s each on 16 vCPUs (AMD EPYC, Intel Xeon).", "HSE06 single point, 4 runs (168 atoms): 434 to 776 s each on 16 vCPUs (AMD EPYC, Intel Xeon)."]}